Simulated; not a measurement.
{"formula": "Y3Pd7P4", "space_group": "C2/m", "property": "orbital make-up of the electronic states", "method": {"name": "r²SCAN, with Löwdin's projections of the states", "program": "our DFT code", "known_error": "In our tests on 61 crystals, our DFT code and VASP agreed within 0.05 eV on a centre and 1 point on a share nine times in ten, but another choice of orbitals often changes a share by 10 to 60% of itself, and typically moves a centre by 0.1 eV, or by 0.3 for an early metal's d and 0.7 for a metal's p."}, "notes": ["Our DFT code projects the states on free atoms' orbitals, made orthogonal by Löwdin's method, and our own script averages over energy, so counts and shares are approximate.", "A shell's centre is the mean energy of the middle 80% of its filled states, over all its element's atoms, and its marks are the means around their 10% and 90% points. Its count includes its share of the bonds, so a formally empty shell has one too.", "Energies are from the Fermi level, and states are counted down to −12 eV, or −17 for Y 4d and P 3p. A shell may have gaps between its marks, so its centre is a mean and needn't be a level. Weight in a distant band can pull a mark far out, and the centre too.", "Densities of states are of both spins, and are converged to about 5%, except beside narrow peaks and in dips. Those at the Fermi level are averaged over about 0.1 eV, so beside a steep edge they take in its tail.", "The rest of the states lies in shells that aren't named, such as most elements' outer s, or in no orbital, as between the atoms. Most metals' empty p shells aren't projected on, so their neighbours' counts and shares take in part of that weight.", "The d shell of Y is wide enough to take in part of the neighbours' states, so its weight in the filled states and at the Fermi level can be too high."], "structure": {"cell": {"a": 15.323, "b": 3.99, "c": 9.372, "beta": 125.64}, "sites": [["Y", "2a", 0, 0, 0], ["Y", "4i", 0.3196, 0, 0.3233], ["Pd", "2c", 0, 0, 0.5], ["Pd", "4i", 0.1671, 0, 0.4187], ["Pd", "4i", 0.3045, 0, 0.9697], ["Pd", "4i", 0.4906, 0, 0.7164], ["P", "4i", 0.1058, 0, 0.8191], ["P", "4i", 0.3409, 0, 0.7464]], "relaxed_in": "r²SCAN", "starting_structure": "a calculated one from the Alexandria database"}, "values": {"filled_shells": {"Y 4d": {"electrons_per_atom": 2.1, "centre_eV": -3.08, "lower_mark_eV": null, "upper_mark_eV": -0.5}, "Pd 4d": {"electrons_per_atom": 9.2, "centre_eV": -3.47, "lower_mark_eV": -5.5, "upper_mark_eV": -1.6}, "P 3p": {"electrons_per_atom": 3.8, "centre_eV": -4.16, "lower_mark_eV": -6.3, "upper_mark_eV": -0.7}}, "states_at_the_fermi_level_per_eV_per_atom": 0.56, "mean_states_per_eV_per_atom_in_ranges_from_the_fermi_level": {"−1.5 to 0 eV": 0.56, "−0.3 to 0 eV": 0.56, "0 to 0.3 eV": 0.4, "0 to 1.5 eV": 0.3}, "shares_at_the_fermi_level_percent": {"Pd 4d": 44, "P 3p": 32, "Y 4d": 16, "the rest": 7}, "states_at_the_fermi_level_per_eV_per_atom_of_its_element": {"Y 4d": 0.43, "Pd 4d": 0.5, "P 3p": 0.63}}, "ground_state": {"method": "r²SCAN", "program": "our DFT code", "energy_above_hull_meV_per_atom": 13, "magnetic_order": "none"}, "notes_on_the_results": {"notes": ["Part of Y 4d lies far down, among the s bands, which pull its lower mark down to −8.3 eV, so that isn't given as a value.", "Within 1.5 eV of the Fermi level the density of states, per eV and atom and averaged over about 0.1 eV, is highest (0.72) at −0.95 eV. Within 1.5 eV of the Fermi level it is lowest (0.21) at +0.55 eV."]}, "run_times": {"this_property": ["Our DFT code, r²SCAN single point with density of states (14 atoms, 10×10×10 k-mesh, 18×18×18 k-mesh for the density of states): 4.0 min on 16 vCPUs (AMD EPYC)."]}}